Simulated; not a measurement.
{"formula": "YMgAl4", "space_group": "Immm", "property": "electric field gradients and quadrupole couplings", "method": {"name": "r²SCAN", "program": "dft", "known_error": "In our tests on 74 crystals, 83 quadrupole couplings of various elements lay typically 10% from the measured ones, and within 25% four times in five, though small ones can be far off."}, "notes": ["The gradients are for atoms at rest. Vzz is the tensor's principal value of largest size. A coupling is the size of eQVzz/h, for the isotope's tabulated quadrupole moment Q (Stone, IAEA, INDC(NDS)-0833, 2021)."], "caution": "Some of these results are doubtful; see the notes after them.", "values": {"sites": {"Y": {"Vzz_1e21_V_per_m2": 2.72, "asymmetry": 0.19}, "Mg": {"Vzz_1e21_V_per_m2": 1.68, "asymmetry": 0.33, "isotope": "25Mg", "quadrupole_coupling_size_MHz": 8.1, "highest_NQR_line_MHz": 2.38}, "Al": {"Vzz_1e21_V_per_m2": 1.85, "asymmetry": 0.35, "Vzz_axis": "at 63° to its shortest bond (to Al)", "isotope": "27Al", "quadrupole_coupling_size_MHz": 6.54, "highest_NQR_line_MHz": 1.92}}}, "structure": {"cell": {"a": 4.465, "b": 6.59, "c": 8.109}, "sites": [["Y", "2a", 0, 0, 0], ["Mg", "2d", 0.5, 0, 0.5], ["Al", "8l", 0, 0.2184, 0.3361]], "relaxed_in": "r²SCAN", "starting_structure": "a calculated one from the Alexandria database"}, "ground_state": {"method": "r²SCAN", "program": "dft", "energy_above_hull_meV_per_atom": 37, "magnetic_order": "none"}, "notes_on_the_results": {"notes": ["By Löwdin's projections, Al's p orbital along the axis of Vzz holds 0.75 electrons, and the two across it 0.84 each on average. These counts move charge from anions to cations, so they compare only between sites with like neighbours, and to about 0.03 electron. In our tests an imbalance of under 0.2 electron followed the gradient poorly.", "At Y and Mg, a coarser mesh of k-points may change the gradient by up to a quarter, or by 0.04 × 10²¹ V/m² where it is small.", "The remaining notes are on the crystal's structure and ground state.", "Another structure of this formula, one from the Materials Project in space group P-3m1, lies 9 meV per atom below the crystal."]}, "run_times": {"this_property": ["r²SCAN single point with electric field gradients, 2 runs (6 atoms): 5 s (1,728 k-points) and 7 s (3,200 k-points) on 16 vCPUs (AMD EPYC).", "r²SCAN single point (6 atoms, 768 k-points): 17 s on 4 vCPUs (Intel Xeon).", "Together these used 4.3 vCPU-minutes."]}}